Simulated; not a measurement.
{"material": "amorphous SiO₂/largely crystalline HfO₂ with an oxide layer of 50% Sr and 50% Y", "family": "dipole layers between amorphous silica and largely crystalline hafnia", "design": {"dopant": "Sr", "codopant": "Y", "share": 50}, "added_cations_1e14_per_cm2": {"Sr": 3.63, "Y": 3.63}, "method": "Learned potentials made this structure. NEP89 quenched the two films, and PET-MAD relaxed them, and then, with every mass set to 25 u, melted the middle of the stack at 5000 K, held it at 3200 K for 4.5 ps, cooled it to 1400 K in 9 ps and then to 100 K, and relaxed it. r²SCAN at 500 eV (PAW, Γ point, dipole correction) then relaxed it for up to 12 steps, towards 0.12 eV/Å. Atoms tagged 0 stayed where the potentials put them, and those tagged 2 moved as one body. The undoped stacks' and crystalline oxides' values were calculated beforehand in the DFT code, with the same PAW files. A threshold shift is the vacuum step of a blank, which is the same stack with a layer of HfO₂, less this stack's.", "check_against_measurements": "This method missed its check: for six elements, differences between mean shifts were 0.32 V off, where 0.25 was allowed and predicting no change gives 0.44. That supports a large change's direction, and not its size. The other quantities are unchecked. Measured with Sr alone, in other stacks: the most negative of five caps of unknown dose (Kirsch et al., Applied Physics Letters, 2008), whose shifts were 0.25 to 0.6 V in size (Sivasubramani et al., VLSI Symposium 2007). Measured with Y alone, in other stacks: −0.14 V for 0.1 nm of its oxide, and −0.22 V for 0.7 nm (Zheng et al., IEEE Transactions on Electron Devices, 2022).", "limits": "There is no silicon channel, gate metal or fixed charge, and the layer was put at the interface by hand. The potentials have no explicit long-range electrostatics. PET-MAD's energies favour large dipoles more than r²SCAN's do, so it probably exaggerates differences between layers. The slab's free faces can set its gap. The melt's height is fixed by an assumed volume for each oxide, which the added thickness mostly repeats.", "note": "This is one small glass. Its step scatters from glass to glass by 0.6 to 1.2 V, depending on the layer, so only the mean of many is a prediction. A state's shares are as the DFT code divides it among the atoms, and another division would give other shares.", "zero_of_the_shifts": "The blank only adds HfO₂ to HfO₂, which should shift nothing, yet its vacuum step lies 0.26 ± 0.05 V from that of the stack with no layer, for an unknown cause. So the zero of these shifts is unsure by about that much, and those from the blank were mostly more negative than the measured ones.", "threshold_shift_of_all_cells_V": {"mean": -0.611, "standard_error": 0.078, "cells": 128, "mean_from_the_stack_with_no_layer": -0.346}, "r2SCAN": {"vacuum_step_hafnia_less_silica_eV": -0.556, "slab_gap_eV": 3.926, "highest_filled_state_shares": {"Si": 0.0, "O": 0.94, "Hf": 0.06, "Y": 0.0, "Sr": 0.0}, "lowest_empty_state_shares": {"Si": 0.0, "O": 0.42, "Hf": 0.58, "Y": 0.0, "Sr": 0.0}, "threshold_shift_V": -1.466, "largest_force_left_eV_per_angstrom": 0.107, "dopants": {"Sr": {"effective_coordination_number": 5.27, "oxygen_bond_angstrom": 2.547, "share_of_its_oxygens_on_Si": 0.43, "share_of_its_oxygens_on_Hf": 0.65}, "Y": {"effective_coordination_number": 5.65, "oxygen_bond_angstrom": 2.278, "share_of_its_oxygens_on_Si": 0.7, "share_of_its_oxygens_on_Hf": 0.45}}, "Si_O_Si_bridges": 41, "oxygens_on_one_Si": 14, "O_O_bonds": 0}, "structure_from_the_learned_potentials": {"cell_angstrom": [10.5, 10.5, 29.0], "elements": "Si O Si O Si O Si Si O O O Si O Si O O O Si O O O O Si O Si O O O O Si O O O O O O Si Si Si Si Si O O O O O Si O O O O O O O O O Si O O O Si Si O O O Si O Si O O Si Si O O Hf Hf O O Hf O Hf O O O O Hf Hf O Hf O Hf O O Hf O O O O O Hf O Hf O O O O Hf O O O O Hf O O Hf O O Hf Hf O O Hf O Hf Hf O Hf O O O Hf O O O Hf O O O O O O Hf Hf O Y Y O O O O Sr O O O Y Sr O Sr Y O O Sr", "tags": "010100001111110111111101100110010010111010000111100000100001010011010010121221122121122112221112211121211111221211112211122212121221221222121222111111111111111111", "positions_angstrom": [[3.743, 9.258, 7.308], [5.266, 3.244, 11.124], [0.996, 9.025, 6.466], [3.856, 1.154, 10.531], [5.669, 6.847, 7.474], [3.729, 0.395, 7.521], [1.188, 6.043, 6.147], [9.689, 3.949, 5.916], [8.555, 9.245, 12.705], [3.618, 9.587, 12.043], [5.206, 2.628, 14.725], [8.731, 1.232, 9.346], [0.206, 6.985, 12.966], [1.513, 4.022, 10.741], [6.398, 7.084, 8.899], [6.934, 0.731, 12.21], [0.921, 2.622, 11.293], [3.914, 5.906, 13.438], [0.288, 4.525, 9.844], [8.66, 10.418, 10.324], [5.046, 5.578, 12.301], [3.105, 4.652, 13.985], [3.985, 4.706, 6.268], [9.454, 1.271, 12.534], [10.383, 3.138, 15.78], [5.349, 4.508, 5.343], [6.988, 3.467, 7.176], [8.932, 2.487, 10.326], [1.148, 2.148, 15.486], [10.188, 5.199, 8.581], [9.614, 4.097, 7.543], [2.396, 1.22, 12.754], [8.946, 6.193, 8.866], [3.477, 3.138, 6.507], [1.818, 5.272, 11.666], [4.702, 2.614, 8.589], [6.118, 4.476, 11.756], [7.424, 7.984, 12.592], [4.171, 2.686, 10.099], [4.295, 1.884, 7.204], [9.846, 2.657, 11.69], [2.595, 9.152, 6.159], [4.532, 5.652, 7.519], [8.241, 4.316, 5.21], [0.747, 9.041, 8.077], [2.876, 3.632, 9.992], [1.467, 6.824, 12.014], [7.785, 7.469, 11.052], [1.427, 7.656, 10.538], [8.18, 1.117, 6.172], [0.695, 7.567, 5.8], [9.844, 1.242, 8.181], [0.072, 10.287, 5.978], [0.232, 5.026, 5.329], [1.704, 10.234, 10.342], [2.716, 5.594, 5.743], [6.854, 4.629, 6.025], [5.634, 1.477, 6.392], [7.288, 1.22, 8.583], [7.044, 3.943, 12.952], [9.772, 1.103, 6.53], [8.407, 0.166, 11.929], [5.046, 8.304, 6.971], [3.22, 8.6, 8.701], [7.018, 5.074, 10.517], [7.603, 6.414, 9.828], [6.85, 6.189, 6.535], [1.715, 8.856, 9.454], [0.929, 5.877, 7.758], [10.278, 2.436, 5.732], [2.76, 0.327, 11.497], [7.044, 1.832, 7.087], [1.676, 8.81, 15.47], [3.15, 3.018, 21.777], [1.388, 0.095, 16.339], [1.901, 6.51, 23.363], [6.004, 4.764, 23.787], [10.093, 8.351, 20.158], [8.578, 1.063, 17.271], [0.754, 4.761, 23.79], [1.902, 3.012, 23.363], [10.322, 9.905, 18.054], [8.399, 3.011, 21.778], [10.462, 1.172, 20.222], [3.744, 4.107, 16.692], [9.813, 8.26, 22.259], [7.151, 3.012, 23.364], [2.392, 5.688, 18.59], [10.471, 2.979, 19.362], [0.757, 8.261, 23.784], [4.564, 8.264, 22.259], [5.678, 10.014, 21.974], [10.338, 4.81, 20.137], [3.453, 4.04, 18.702], [0.044, 6.94, 17.964], [0.756, 1.262, 23.786], [8.398, 6.515, 21.777], [5.836, 1.037, 20.1], [5.438, 8.942, 15.789], [1.1, 9.925, 19.654], [3.197, 4.766, 23.735], [6.057, 6.452, 19.595], [0.427, 6.509, 21.974], [6.956, 1.784, 16.385], [10.031, 2.705, 17.347], [8.99, 2.915, 14.954], [6.79, 9.717, 20.137], [2.115, 8.263, 19.789], [0.429, 3.012, 21.973], [3.148, 10.012, 21.776], [5.395, 3.02, 18.323], [9.814, 4.76, 22.26], [8.33, 2.251, 19.046], [4.662, 4.857, 20.148], [5.697, 3.634, 16.364], [8.182, 7.78, 16.484], [8.448, 1.266, 23.735], [1.9, 10.011, 23.361], [9.074, 8.263, 18.22], [9.716, 0.238, 15.82], [2.303, 0.091, 18.129], [9.814, 1.263, 22.26], [6.006, 1.262, 23.789], [7.15, 6.513, 23.362], [6.723, 2.998, 19.871], [3.198, 8.262, 23.734], [1.0, 6.64, 19.682], [3.198, 1.264, 23.729], [5.25, 8.415, 20.155], [8.445, 4.764, 23.732], [4.564, 4.764, 22.26], [7.591, 7.832, 19.5], [8.449, 8.263, 23.735], [8.398, 10.014, 21.778], [6.331, 7.14, 15.915], [5.677, 3.013, 21.975], [3.148, 6.513, 21.777], [6.006, 8.265, 23.786], [6.87, 5.053, 15.664], [0.425, 10.011, 21.974], [5.616, 6.524, 17.682], [4.566, 1.262, 22.258], [7.152, 10.013, 23.364], [5.677, 6.514, 21.972], [3.845, 8.996, 14.229], [7.188, 2.024, 14.022], [7.772, 7.028, 13.844], [9.629, 4.021, 12.427], [4.53, 6.749, 14.706], [5.947, 8.536, 12.671], [9.832, 8.521, 14.67], [3.248, 0.458, 15.487], [2.878, 7.123, 12.884], [7.564, 10.11, 18.29], [3.023, 2.472, 14.376], [5.547, 9.683, 10.647], [7.25, 4.88, 19.688], [2.064, 6.117, 16.185], [8.849, 5.055, 14.072], [1.894, 2.907, 18.995], [0.16, 4.712, 15.529], [4.806, 0.176, 17.38]]}, "structure_after_r2SCAN": {"cell_angstrom": [10.5, 10.5, 29.0], "elements": "Si O Si O Si O Si Si O O O Si O Si O O O Si O O O O Si O Si O O O O Si O O O O O O Si Si Si Si Si O O O O O Si O O O O O O O O O Si O O O Si Si O O O Si O Si O O Si Si O O Hf Hf O O Hf O Hf O O O O Hf Hf O Hf O Hf O O Hf O O O O O Hf O Hf O O O O Hf O O O O Hf O O Hf O O Hf Hf O O Hf O Hf Hf O Hf O O O Hf O O O Hf O O O O O O Hf Hf O Y Y O O O O Sr O O O Y Sr O Sr Y O O Sr", "tags": "010100001111110111111101100110010010111010000111100000100001010011010010121221122121122112221112211121211111221211112211122212121221221222121222111111111111111111", "positions_angstrom": [[3.743, 9.258, 7.308], [5.295, 3.132, 11.129], [0.996, 9.025, 6.466], [3.903, 1.041, 10.446], [5.669, 6.847, 7.474], [3.729, 0.395, 7.521], [1.188, 6.043, 6.147], [9.689, 3.949, 5.916], [8.639, 9.123, 12.623], [3.654, 9.556, 12.05], [5.475, 2.536, 14.564], [8.727, 1.197, 9.331], [0.351, 6.861, 12.92], [1.52, 3.916, 10.69], [6.398, 7.084, 8.899], [7.002, 0.588, 12.105], [0.918, 2.455, 11.065], [4.098, 5.813, 13.325], [0.306, 4.514, 9.828], [8.744, 10.327, 10.23], [5.234, 5.523, 12.188], [3.298, 4.554, 13.865], [3.985, 4.706, 6.268], [9.506, 1.148, 12.461], [10.651, 2.969, 15.631], [5.349, 4.508, 5.343], [6.988, 3.467, 7.176], [8.88, 2.434, 10.337], [1.42, 1.985, 15.362], [10.188, 5.199, 8.581], [9.614, 4.097, 7.543], [2.493, 1.296, 12.648], [8.946, 6.193, 8.866], [3.477, 3.138, 6.507], [1.896, 5.145, 11.621], [4.702, 2.614, 8.589], [6.236, 4.355, 11.653], [7.484, 7.886, 12.564], [4.191, 2.601, 10.1], [4.295, 1.884, 7.204], [9.903, 2.541, 11.623], [2.595, 9.152, 6.159], [4.532, 5.652, 7.519], [8.241, 4.316, 5.21], [0.747, 9.041, 8.077], [2.899, 3.538, 9.968], [1.604, 6.705, 11.956], [7.784, 7.353, 11.035], [1.498, 7.567, 10.496], [8.18, 1.117, 6.172], [0.695, 7.567, 5.8], [9.844, 1.242, 8.181], [0.072, 10.287, 5.978], [0.232, 5.026, 5.329], [1.708, 10.165, 10.376], [2.716, 5.594, 5.743], [6.854, 4.629, 6.025], [5.634, 1.477, 6.392], [7.288, 1.22, 8.583], [7.249, 3.838, 12.775], [9.772, 1.103, 6.53], [8.476, 0.031, 11.833], [5.046, 8.304, 6.971], [3.22, 8.6, 8.701], [7.038, 4.946, 10.345], [7.594, 6.346, 9.787], [6.85, 6.189, 6.535], [1.722, 8.817, 9.455], [0.929, 5.877, 7.758], [10.278, 2.436, 5.732], [2.809, 0.292, 11.475], [7.044, 1.832, 7.087], [1.95, 8.687, 15.291], [3.539, 2.748, 21.551], [1.682, -0.06, 16.21], [2.29, 6.24, 23.138], [6.394, 4.495, 23.561], [10.437, 8.095, 19.934], [8.838, 0.923, 17.068], [1.144, 4.491, 23.564], [2.291, 2.742, 23.138], [10.783, 9.596, 17.796], [8.788, 2.742, 21.552], [10.788, 0.891, 19.991], [4.004, 3.838, 16.503], [10.202, 7.99, 22.033], [7.54, 2.743, 23.138], [2.718, 5.439, 18.407], [10.793, 2.723, 19.189], [1.146, 7.991, 23.558], [4.953, 7.994, 22.033], [6.068, 9.744, 21.748], [10.689, 4.562, 19.929], [3.755, 3.795, 18.514], [0.382, 6.683, 17.736], [1.146, 0.993, 23.56], [8.788, 6.246, 21.551], [6.166, 0.768, 19.867], [5.709, 8.752, 15.761], [1.482, 9.673, 19.446], [3.587, 4.496, 23.51], [6.411, 6.183, 19.39], [0.816, 6.239, 21.748], [7.202, 1.603, 16.2], [10.317, 2.527, 17.194], [9.245, 2.748, 14.835], [7.156, 9.444, 19.914], [2.459, 7.995, 19.557], [0.818, 2.743, 21.747], [3.537, 9.742, 21.55], [5.694, 2.783, 18.139], [10.203, 4.491, 22.034], [8.633, 2.01, 18.862], [5.021, 4.591, 19.938], [5.984, 3.483, 16.216], [8.482, 7.55, 16.303], [8.838, 0.996, 23.509], [2.289, 9.741, 23.135], [9.439, 8.035, 18.007], [10.009, 0.094, 15.67], [2.678, -0.075, 17.979], [10.203, 0.993, 22.034], [6.395, 0.993, 23.563], [7.539, 6.244, 23.136], [7.036, 2.758, 19.69], [3.588, 7.993, 23.508], [1.317, 6.389, 19.474], [3.587, 0.994, 23.503], [5.613, 8.143, 19.942], [8.834, 4.494, 23.506], [4.953, 4.494, 22.034], [7.93, 7.578, 19.26], [8.838, 7.993, 23.51], [8.787, 9.744, 21.552], [6.599, 6.965, 15.762], [6.067, 2.743, 21.749], [3.538, 6.243, 21.551], [6.396, 7.996, 23.56], [7.191, 4.854, 15.469], [0.814, 9.742, 21.748], [5.919, 6.161, 17.484], [4.955, 0.993, 22.032], [7.541, 9.743, 23.139], [6.067, 6.245, 21.746], [4.075, 8.883, 14.175], [7.421, 1.935, 13.86], [7.874, 6.905, 13.772], [9.839, 3.898, 12.394], [4.74, 6.616, 14.602], [6.018, 8.467, 12.679], [10.06, 8.44, 14.53], [3.553, 0.324, 15.342], [3.048, 7.005, 12.764], [7.999, 9.886, 18.11], [3.298, 2.396, 14.313], [5.544, 9.55, 10.623], [7.609, 4.618, 19.481], [2.31, 5.955, 16.035], [9.072, 4.955, 14.039], [2.204, 2.661, 18.791], [0.422, 4.54, 15.391], [5.102, 0.076, 17.281]]}, "run_times": ["melt and quench of 2 cells with the learned potential PET-MAD, 64 runs (162 atoms): 1,998 to 7,492 s each on 4 vCPUs (AMD EPYC, Intel Xeon).", "r²SCAN relaxation, 128 runs (162 atoms): 122 to 1,138 s each on 16 vCPUs (AMD EPYC, Intel Xeon).", "HSE06 single point, 4 runs (162 atoms): 464 to 1,174 s each on 16 vCPUs (AMD EPYC, Intel Xeon)."]}